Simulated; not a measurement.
{"formula": "Ta(O2)F5", "space_group": "Imm2", "property": "magnetic ordering temperature, exchange couplings and magnons", "method": {"name": "r²SCAN linear response, with a classical Monte Carlo", "program": "The DFT code and UppASD 6.0.2", "known_error": "Our tests had too few crystals with such spins to give its error."}, "notes": ["The spins are turned slightly, with all the electrons free to relax, and the energy is mapped on E = −Σ J e·e over pairs of unit vectors, so a positive J favours parallel spins.", "The response is on a k-mesh of 72 points, with 172 empty bands and a smearing of 0.05 eV.", "The Curie–Weiss temperature is much rougher than an ordering temperature, and can have the wrong sign where couplings compete.", "With the same couplings, quantum spins S would have mean-field and Curie–Weiss temperatures (S + 1)/S times as large as these classical ones.", "An element's sites are numbered as they come in the structure.", "The values leave out spin–orbit coupling.", "The remaining notes are on the crystal's structure and ground state.", "Where the moments lie on non-metals, the gap in r²SCAN+rVV10 can be far narrower than a hybrid functional's.", "With spin–orbit coupling a gap in r²SCAN+rVV10 is usually too narrow, so it needn't be nearer the real one than the gap without.", "r²SCAN+rVV10 can choose the wrong magnetic order, or give one to a crystal that really has none."], "caution": "Some of these results are doubtful; see the notes after them.", "values": {"neel_temperature_K": null}, "structure": {"cell": {"a": 7.182, "b": 8.109, "c": 4.161}, "sites": [["Ta", "2a", 0, 0, 0], ["O", "2b", 0, 0.5, 0.0854], ["O", "2b", 0, 0.5, 0.7954], ["F", "2a", 0, 0, 0.4587], ["F", "8e", 0.1803, 0.1599, 0.9228]], "relaxed_in": "r²SCAN+rVV10", "starting_structure": "a calculated one from the Alexandria database"}, "ground_state": {"method": "r²SCAN+rVV10", "program": "dft", "energy_above_hull_meV_per_atom": 80, "magnetic_order": "antiferromagnetic"}, "notes_on_the_results": {"notes": ["None of the figures below is given as a value, since its spins lie on molecules or small clusters, whose atoms turn together, and the model takes each atom for a spin of its own.", "In this calculation it is an insulator. Its spins are O1 1.01 and O2 0.99 μB, with what they induce around them.", "The chief couplings in meV, each with the first atom's number of such neighbours and how their spins lie: O1–O2 +997.1 (1 at 1.21 Å, parallel), −0.49 (1 at 2.95 Å, opposed); O1–O1 −0.43 (2 at 4.16 Å, opposed), +0.01 (8 at 5.80 Å, half opposed); O2–O2 −0.41 (2 at 4.16 Å, opposed).", "All of one atom's couplings add up to: O1 +999, O2 +999 meV. In such a sum each counts as positive where it favours this order. The model fades them out between 7 and 14 Å, and each sum is of the faded ones, though the chief couplings are given whole. In the model, parallel spins lie 1.7 meV per spin above this order, with the structure held.", "This order isn't quite stable in the model, but cooling it in UppASD finds nothing that is lower by a thousandth of its energy.", "In a classical Monte Carlo (UppASD) it is disordered even at a twenty-fifth of the 3860 K of mean field, so no ordering temperature or magnons are given. Its couplings of over a twentieth of the strongest join the spins only into small groups. The Curie–Weiss temperature is +3850 K for these classical spins."]}, "run_times": {"this_property": ["r²SCAN single point (16 atoms, 72 k-points, spin-polarised, light settings): 9 s on 16 vCPUs (AMD EPYC).", "r²SCAN single point with exchange couplings (16 atoms, 72 k-points, spin-polarised): 3.7 min on 16 vCPUs (AMD EPYC).", "UppASD, classical Heisenberg Monte Carlo temperature scan with the model's ground state and spin waves (4 spins and 386 couplings per cell, supercells of some thousands of spins): 9 s on 16 vCPUs (AMD EPYC).", "Together these used 63 vCPU-minutes."]}}